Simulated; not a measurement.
{"formula": "La2Pd9In", "space_group": "Cmmm", "property": "relaxed structure and formation energy", "method": {"name": "r²SCAN", "program": "dft", "known_error": "On alloys and other crystals with few anions or none in our tests, it missed measured formation enthalpies by 0.05 eV per atom and volumes by 1.5% on average. Its competing phases and elements may have used any of our builds. Put on one zero, their energies agreed within 0.13 meV per atom in nine of ten, but about one magnetic run in fifty ended in another state."}, "notes": ["A learned potential took the relaxation's first steps, and DFT finished it. No distortion of lower symmetry was looked for, except any that an order of spins or orbitals brings, so the crystal may be unstable against one.", "The hull is built from a list of measured and predicted phases of these elements, in the same method. Most of those were relaxed by a learned potential and then loosely by DFT, which in a few left the potential's cell as it was.", "In our tests the cohesive energies of 22 transition metals missed by 0.4 eV per atom on average, and a compound carries its elements' errors in proportion.", "The states at the Fermi level are averaged over about 0.1 eV.", "A label such as Pd1 counts that element's sites, in the structure's order.", "The formation energy is relative to double hcp La, fcc Pd (ferromagnetic in r²SCAN, unlike the real metal; the moments lower that metal by about 10 meV per Pd atom) and tetragonal In.", "Our list of phases has no other structure of this formula, so none was compared."], "values": {"formation_energy_eV_per_atom": -0.695, "energy_above_hull_meV_per_atom": 19, "cohesive_energy_eV_per_atom": 4.63, "band_gap_eV": 0.0, "states_at_fermi_level_per_eV_per_atom": 0.45, "unenhanced_sommerfeld_coefficient_mJ_per_K2_per_mol_of_atoms": 1.07, "density_g_per_cm3": 9.87, "volume_Å3_per_atom": 18.93, "magnetic_order": "none", "dimensions_of_bonding": 3, "is_polar": false, "nearest_neighbours_Å": {"Pd–In": 2.67, "Pd–Pd": 2.67, "La–Pd": 3.07}, "neighbours": {"La": "16 Pd at 3.07 to 3.66 Å and 2 In at 3.68 Å", "Pd1": "8 Pd (4 at 2.67 and 4 at 2.74 Å) and 4 La at 3.40 Å [icosahedron]", "Pd2": "8 Pd (2 at 2.67, 2 at 2.71 and 4 at 2.75 Å) and 4 La at 3.37 Å [icosahedron]", "Pd3": "2 In at 2.67 Å, 6 Pd (2 at 2.71 and 4 at 2.75 Å) and 4 La at 3.66 Å", "Pd4": "8 Pd at 2.74 to 3.11 Å, 1 In at 2.75 Å and 3 La (1 at 3.07 and 2 at 3.13 Å)", "In": "8 Pd (4 at 2.67 and 4 at 2.75 Å) and 4 La at 3.68 Å"}, "lowest_mixture_of_other_formulas": [{"formula": "LaPd3", "space_group": "Pm-3m", "share_of_atoms": 0.667, "formation_energy_eV_per_atom": -0.82, "structure_is_from": "the Materials Project"}, {"formula": "Pd3In", "space_group": "I4/mmm", "share_of_atoms": 0.333, "formation_energy_eV_per_atom": -0.503, "structure_is_from": "the Materials Project"}], "energy_above_that_mixture_meV_per_atom": 19}, "structure": {"cell": {"a": 5.428, "b": 9.217, "c": 9.081}, "sites": [["La", "4k", 0, 0, 0.2256], ["Pd", "2b", 0.5, 0, 0], ["Pd", "4e", 0.25, 0.25, 0], ["Pd", "4f", 0.25, 0.25, 0.5], ["Pd", "8n", 0, 0.3327, 0.2498], ["In", "2c", 0.5, 0, 0.5]], "relaxed_in": "r²SCAN", "before_relaxation": {"source": "a guess, made by putting other elements into a known structure and scaling its cell", "space_group": "Cmmm", "cell": {"a": 5.543, "b": 9.426, "c": 8.818}, "sites": [["La", "4k", 0, 0, 0.2352], ["Pd", "2b", 0.5, 0, 0], ["Pd", "4e", 0.25, 0.25, 0], ["Pd", "4f", 0.25, 0.25, 0.5], ["Pd", "8n", 0, 0.3308, 0.2497], ["In", "2c", 0.5, 0, 0.5]]}}, "notes_on_the_results": {"notes": ["No lower state came from starting with parallel spins."]}, "run_times": {"relaxation_and_ground_state": ["The learned potential PET-MAD, first guess at the structure, which DFT may not use (12 atoms): 9 s on 4 vCPUs (AMD EPYC).", "r²SCAN single point, 5 runs (12 atoms): from 10 s (144 k-points, light settings) to 36 s (384 k-points) on 4 vCPUs (AMD EPYC), summing to 1.8 min.", "r²SCAN relaxation, 2 runs (12 atoms): 11 s (180 k-points, 5 steps) and 20 s (384 k-points, 4 steps) on 16 vCPUs (AMD EPYC).", "r²SCAN single point with band energies (12 atoms, 180 k-points, bands at 188 k-points): 19 s on 16 vCPUs (AMD EPYC).", "Together these used 21 vCPU-minutes."]}}